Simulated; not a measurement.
{"material": "Pb(111) on ZrO₂(111) (baddeleyite structure)", "family": "metal films on oxides and halides", "design": {"metal": "Pb(111)", "substrate": "ZrO2(111)"}, "interface": "Pb(111) on ZrO₂(111) (baddeleyite structure)", "metal_structure": "fcc", "model": "A clean film on a clean face, at 0 K. It is strained to a common cell with at least six of its atoms to a layer, and never to a smaller one or a multiple of that, even where the two lattices match, so it usually meets the face at many different sites. The work of adhesion is the work to part them, or twice the metal's surface energy if that is less. The contact angle follows from it by the Young–Dupré equation.", "method": "r²SCAN+rVV10 with PAW at 450 eV, in the DFT code. The learned potential PET-MAD searched for the face's reconstruction and the film's placing, and DFT relaxed the lowest that it found, with the ceramic's lower half held and the film's outer layers rigid. There is no dipole correction. Each material's crystal and surface energy, and an insulator's band edges, were calculated once beforehand, and aren't among this design's timed runs.", "check_against_measurements": {"summary": "The work of adhesion was compared with published wetting, mostly read at second hand (Harding 1970, Ogino 1973, Li 1992, Gladkikh 2015, and others). Nearly all is of liquid drops, whose works were divided by 0.78, the median ratio of the liquids' measured tensions to the calculated surface energies. On 46 pairs, changes were 0.73 J/m² off, against 0.84 for predicting none, but changes of substrate alone were no better than predicting none, and Fe, Co and Ni on silica came out about 1 J/m² too low. So the least change is supported only for a change of metal. A single contact angle, fitted to all pairs, does better, at 0.60. Pairs that reacted in the laboratory were left out, though some are allowed here, such as Ti on MgO. The angle was not scored, and the height and the barrier are unchecked. Three pairs that were found later, on Y₂O₃ and BaTiO₃, were missed by 0.4 to 0.6 J/m², and leave those figures nearly as they are. Only 16 of the listed crystals were compared, so the rest are unchecked, as are films of Sb, Bi and compounds.", "properties": {"work of adhesion": {"bar": "missed, with an error in a change of 0.73 J/m² where at most 0.45 was allowed, and 73% of signs right where 80% were needed", "least_change_taken_as_resolved": "0.8 J/m²"}}, "failed": {"a work of adhesion's change between two substrates": "an error in a change of 0.68 J/m², against a bar of 0.45 and 0.60 for predicting no change"}}, "work_of_adhesion_J_per_m2": 0.43, "work_to_part_J_per_m2": 0.43, "work_to_part_before_sides_relax_J_per_m2": 0.45, "work_to_part_by_PET_MAD_J_per_m2": 0.2, "given_back_as_sides_relax_J_per_m2": {"film": 0.01, "ceramic": 0.01}, "contact_angle_degrees": 95, "metal_surface_energy_J_per_m2": 0.47, "ceramic_surface_energy_mean_of_both_faces_J_per_m2": 1.57, "first_layer_above_highest_ceramic_atom_angstrom": 2.62, "first_layer_to_nearest_ceramic_atom": {"Pb–O": {"least_angstrom": 2.61, "mean_angstrom": 3.2, "film_atoms": 14, "film_atoms_near_the_least": 2, "near_means_within_angstrom": 0.35}, "Pb–Zr": {"least_angstrom": 3.93, "mean_angstrom": 4.08, "film_atoms": 14, "film_atoms_near_the_least": 13, "near_means_within_angstrom": 0.35}}, "in_the_top_angstrom_of_a_cell_of_the_bare_face": "4 O and 1 Zr", "area_angstrom2": 148.3, "film_principal_strains": [0.0464, -0.0478], "angle_as_laid_between_film_shortest_in_plane_bond_and_face_shortest_repeat_degrees": 0.0, "k_mesh": [4, 2, 1], "electron_barrier_with_HSE06_edges_eV": 1.16, "ceramic_HSE06_gap_on_its_mesh_eV": 5.23, "barrier_range_over_the_middle_atoms_eV": 0.82, "barrier_definition": "The bulk's HSE06 conduction edge, lined up on the electrostatic potential at the slab's middle atoms, less the slab's r²SCAN+rVV10 Fermi level. The range is the span of those atoms' line-ups. That span is between single sites of a thin, relaxed slab, and isn't the mean's error. In 173 test designs the innermost atoms alone moved the mean by at most about 0.25 eV.", "bulk_HSE06_and_r2SCAN_edges_seconds_on_16_CPUs": 103, "crystals": ["ZrO₂ is indexed in P21/c, with a = 5.131 Å, b = 5.232 Å, c = 5.290 Å, β = 99.2°, as DFT relaxed it."], "structure_relaxed_by_PET_MAD": {"cell_angstrom": [[7.328, 0.0, 0.0], [-2.103, 20.23, 0.0], [0.0, 0.0, 30.289]], "elements": ["O", "O", "O", "O", "O", "O", "O", "O", "O", "O", "O", "O", "Zr", "Zr", "Zr", "Zr", "Zr", "Zr", "Zr", "Zr", "Zr", "Zr", "Zr", "Zr", "O", "O", "O", "O", "O", "O", "O", "O", "O", "O", "O", "O", "O", "O", "O", "O", "O", "O", "O", "O", "O", "O", "O", "O", "Zr", "Zr", "Zr", "Zr", "Zr", "Zr", "Zr", "Zr", "Zr", "Zr", "Zr", "Zr", "O", "O", "O", "O", "O", "O", "O", "O", "O", "O", "O", "O", "O", "O", "O", "O", "O", "O", "O", "O", "O", "O", "O", "O", "Zr", "Zr", "Zr", "Zr", "Zr", "Zr", "Zr", "Zr", "Zr", "Zr", "Zr", "Zr", "O", "O", "O", "O", "O", "O", "O", "O", "O", "O", "O", "O", "Pb", "Pb", "Pb", "Pb", "Pb", "Pb", "Pb", "Pb", "Pb", "Pb", "Pb", "Pb", "Pb", "Pb", "Pb", "Pb", "Pb", "Pb", "Pb", "Pb", "Pb", "Pb", "Pb", "Pb", "Pb", "Pb", "Pb", "Pb", "Pb", "Pb", "Pb", "Pb", "Pb", "Pb", "Pb", "Pb", "Pb", "Pb", "Pb", "Pb", "Pb", "Pb", "Pb", "Pb", "Pb", "Pb", "Pb", "Pb", "Pb", "Pb", "Pb", "Pb", "Pb", "Pb", "Pb", "Pb"], "positions_angstrom": [[3.321, 3.567, 5.5], [0.177, 10.31, 5.5], [4.361, 17.054, 5.5], [6.253, 2.902, 5.769], [3.109, 9.646, 5.769], [-0.035, 16.389, 5.769], [1.007, 5.459, 5.839], [5.191, 12.203, 5.839], [2.047, 18.946, 5.839], [4.826, 6.27, 6.024], [1.682, 13.013, 6.024], [-1.461, 19.757, 6.024], [2.987, 5.273, 6.437], [-0.157, 12.016, 6.437], [4.027, 18.76, 6.437], [6.577, 4.881, 6.503], [3.433, 11.625, 6.503], [0.289, 18.368, 6.503], [4.346, 2.312, 6.693], [1.203, 9.055, 6.693], [5.387, 15.798, 6.693], [0.361, 1.599, 6.773], [4.546, 8.342, 6.773], [1.402, 15.086, 6.773], [5.783, 0.697, 7.093], [2.639, 7.441, 7.093], [-0.505, 14.184, 7.093], [2.43, 1.574, 7.156], [-0.713, 8.318, 7.156], [3.471, 15.061, 7.156], [4.626, 4.116, 7.619], [1.482, 10.86, 7.619], [-1.661, 17.603, 7.619], [0.308, 3.471, 7.751], [4.493, 10.214, 7.751], [1.349, 16.958, 7.751], [-0.534, 5.826, 8.326], [3.65, 12.57, 8.326], [0.506, 19.313, 8.326], [2.45, 5.175, 8.499], [-0.694, 11.918, 8.499], [3.491, 18.662, 8.499], [0.43, 0.945, 8.73], [4.614, 7.689, 8.73], [1.47, 14.432, 8.73], [4.364, 1.859, 8.908], [1.22, 8.602, 8.908], [5.405, 15.346, 8.908], [2.452, 0.882, 9.282], [-0.692, 7.625, 9.282], [3.492, 14.368, 9.282], [5.877, 0.402, 9.359], [2.733, 7.146, 9.359], [-0.41, 13.889, 9.359], [0.571, 4.445, 9.516], [4.755, 11.188, 9.516], [1.612, 17.932, 9.516], [4.002, 3.959, 9.635], [0.856, 10.706, 9.634], [5.042, 17.45, 9.631], [2.145, 2.978, 9.999], [6.33, 9.72, 10.0], [3.184, 16.464, 9.997], [6.029, 3.907, 10.204], [2.886, 10.649, 10.198], [-0.258, 17.39, 10.202], [0.856, 6.41, 10.4], [5.039, 13.153, 10.399], [1.899, 19.894, 10.4], [3.824, 5.764, 10.588], [0.684, 12.512, 10.586], [4.871, 19.251, 10.582], [6.152, 1.38, 11.163], [3.006, 8.122, 11.168], [-0.141, 14.865, 11.168], [1.825, 0.734, 11.292], [6.0, 7.475, 11.289], [2.864, 14.225, 11.296], [4.028, 3.275, 11.795], [0.886, 10.033, 11.79], [5.063, 16.766, 11.789], [0.7, 4.146, 11.826], [4.882, 10.896, 11.824], [1.74, 17.632, 11.821], [6.1, 3.237, 12.144], [2.955, 9.982, 12.136], [-0.195, 16.731, 12.143], [2.112, 2.543, 12.192], [6.303, 9.283, 12.191], [3.147, 16.041, 12.18], [5.116, 20.202, 12.379], [4.078, 6.71, 12.381], [0.919, 13.46, 12.384], [0.33, 6.299, 12.438], [4.513, 13.039, 12.433], [1.381, 19.782, 12.441], [5.828, 5.322, 12.865], [2.686, 12.066, 12.868], [-0.457, 18.802, 12.865], [2.31, 6.149, 13.103], [-0.848, 12.896, 13.1], [3.35, 19.639, 13.088], [0.229, 1.94, 13.153], [4.414, 8.691, 13.156], [1.265, 15.436, 13.155], [3.134, 1.26, 13.443], [0.01, 8.014, 13.417], [4.177, 14.76, 13.441], [4.013, 9.43, 16.108], [7.766, 9.4, 16.067], [5.909, 12.273, 16.102], [4.069, 15.178, 15.972], [9.525, 12.323, 16.122], [7.648, 15.224, 16.072], [5.833, 18.097, 16.058], [3.918, 20.979, 16.095], [9.457, 18.074, 16.072], [7.608, 21.022, 16.004], [5.685, 23.874, 16.091], [5.881, 6.552, 16.137], [9.402, 23.871, 16.054], [9.612, 6.495, 16.024], [4.046, 7.414, 18.91], [7.731, 7.415, 18.869], [5.854, 10.288, 18.902], [4.002, 13.177, 18.891], [9.517, 10.305, 18.903], [7.653, 13.182, 18.887], [5.809, 16.081, 18.904], [3.908, 18.932, 18.81], [9.428, 16.064, 18.881], [7.589, 18.952, 18.849], [5.692, 21.85, 18.875], [3.83, 24.746, 18.85], [9.373, 21.866, 18.861], [7.499, 24.729, 18.838], [4.151, 5.25, 21.929], [7.815, 5.25, 21.929], [5.944, 8.14, 21.929], [4.073, 11.03, 21.929], [9.608, 8.14, 21.929], [7.737, 11.03, 21.929], [5.866, 13.92, 21.929], [3.996, 16.81, 21.929], [9.53, 13.92, 21.929], [7.66, 16.81, 21.929], [5.789, 19.7, 21.929], [3.918, 22.59, 21.929], [9.453, 19.7, 21.929], [7.582, 22.59, 21.929], [4.099, 9.103, 24.789], [7.763, 9.103, 24.789], [5.892, 11.993, 24.789], [4.021, 14.883, 24.789], [9.556, 11.993, 24.789], [7.686, 14.883, 24.789], [5.815, 17.773, 24.789], [3.944, 20.663, 24.789], [9.479, 17.773, 24.789], [7.608, 20.663, 24.789], [5.737, 23.553, 24.789], [5.97, 6.213, 24.789], [9.401, 23.553, 24.789], [9.634, 6.213, 24.789]]}, "structure_relaxed_by_DFT": {"cell_angstrom": [[7.328, 0.0, 0.0], [-2.103, 20.23, 0.0], [0.0, 0.0, 30.289]], "elements": ["O", "O", "O", "O", "O", "O", "O", "O", "O", "O", "O", "O", "Zr", "Zr", "Zr", "Zr", "Zr", "Zr", "Zr", "Zr", "Zr", "Zr", "Zr", "Zr", "O", "O", "O", "O", "O", "O", "O", "O", "O", "O", "O", "O", "O", "O", "O", "O", "O", "O", "O", "O", "O", "O", "O", "O", "Zr", "Zr", "Zr", "Zr", "Zr", "Zr", "Zr", "Zr", "Zr", "Zr", "Zr", "Zr", "O", "O", "O", "O", "O", "O", "O", "O", "O", "O", "O", "O", "O", "O", "O", "O", "O", "O", "O", "O", "O", "O", "O", "O", "Zr", "Zr", "Zr", "Zr", "Zr", "Zr", "Zr", "Zr", "Zr", "Zr", "Zr", "Zr", "O", "O", "O", "O", "O", "O", "O", "O", "O", "O", "O", "O", "Pb", "Pb", "Pb", "Pb", "Pb", "Pb", "Pb", "Pb", "Pb", "Pb", "Pb", "Pb", "Pb", "Pb", "Pb", "Pb", "Pb", "Pb", "Pb", "Pb", "Pb", "Pb", "Pb", "Pb", "Pb", "Pb", "Pb", "Pb", "Pb", "Pb", "Pb", "Pb", "Pb", "Pb", "Pb", "Pb", "Pb", "Pb", "Pb", "Pb", "Pb", "Pb", "Pb", "Pb", "Pb", "Pb", "Pb", "Pb", "Pb", "Pb", "Pb", "Pb", "Pb", "Pb", "Pb", "Pb"], "positions_angstrom": [[3.321, 3.567, 5.5], [0.177, 10.31, 5.5], [4.361, 17.054, 5.5], [6.253, 2.902, 5.769], [3.109, 9.646, 5.769], [-0.035, 16.389, 5.769], [1.007, 5.459, 5.839], [5.191, 12.203, 5.839], [2.047, 18.946, 5.839], [4.826, 6.27, 6.024], [1.682, 13.013, 6.024], [-1.461, 19.757, 6.024], [2.987, 5.273, 6.437], [-0.157, 12.016, 6.437], [4.027, 18.76, 6.437], [6.577, 4.881, 6.503], [3.433, 11.625, 6.503], [0.289, 18.368, 6.503], [4.346, 2.312, 6.693], [1.203, 9.055, 6.693], [5.387, 15.798, 6.693], [0.361, 1.599, 6.773], [4.546, 8.342, 6.773], [1.402, 15.086, 6.773], [5.783, 0.697, 7.093], [2.639, 7.441, 7.093], [-0.505, 14.184, 7.093], [2.43, 1.574, 7.156], [-0.713, 8.318, 7.156], [3.471, 15.061, 7.156], [4.626, 4.116, 7.619], [1.482, 10.86, 7.619], [-1.661, 17.603, 7.619], [0.308, 3.471, 7.751], [4.493, 10.214, 7.751], [1.349, 16.958, 7.751], [-0.534, 5.826, 8.326], [3.65, 12.57, 8.326], [0.506, 19.313, 8.326], [2.45, 5.175, 8.499], [-0.694, 11.918, 8.499], [3.491, 18.662, 8.499], [0.43, 0.945, 8.73], [4.614, 7.689, 8.73], [1.47, 14.432, 8.73], [4.364, 1.859, 8.908], [1.22, 8.602, 8.908], [5.405, 15.346, 8.908], [2.452, 0.882, 9.282], [-0.692, 7.625, 9.282], [3.492, 14.368, 9.282], [5.877, 0.402, 9.359], [2.733, 7.146, 9.359], [-0.41, 13.889, 9.359], [0.571, 4.445, 9.516], [4.755, 11.188, 9.516], [1.612, 17.932, 9.516], [4.01, 3.96, 9.658], [0.864, 10.707, 9.656], [5.05, 17.45, 9.656], [2.144, 2.981, 9.987], [6.327, 9.724, 9.986], [3.184, 16.467, 9.986], [6.031, 3.897, 10.174], [2.887, 10.637, 10.171], [-0.258, 17.38, 10.172], [0.857, 6.407, 10.381], [5.041, 13.148, 10.379], [1.9, 19.891, 10.378], [3.84, 5.767, 10.565], [0.705, 12.515, 10.56], [4.89, 19.256, 10.558], [6.155, 1.379, 11.135], [3.01, 8.12, 11.139], [-0.138, 14.863, 11.138], [1.845, 0.74, 11.271], [6.02, 7.483, 11.269], [2.888, 14.23, 11.276], [4.036, 3.267, 11.767], [0.891, 10.024, 11.76], [5.074, 16.76, 11.766], [0.688, 4.137, 11.791], [4.868, 10.884, 11.791], [1.727, 17.622, 11.782], [6.108, 3.228, 12.145], [2.96, 9.974, 12.138], [-0.183, 16.722, 12.142], [2.121, 2.549, 12.2], [6.308, 9.29, 12.196], [3.158, 16.045, 12.193], [5.132, 20.189, 12.384], [4.09, 6.7, 12.386], [0.938, 13.449, 12.384], [0.329, 6.294, 12.443], [4.514, 13.032, 12.436], [1.382, 19.775, 12.441], [5.812, 5.321, 12.811], [2.669, 12.063, 12.817], [-0.47, 18.801, 12.814], [2.313, 6.136, 13.042], [-0.838, 12.877, 13.024], [3.356, 19.618, 13.014], [0.232, 1.929, 13.114], [4.415, 8.676, 13.119], [1.268, 15.422, 13.115], [3.139, 1.25, 13.41], [0.008, 8.007, 13.39], [4.18, 14.747, 13.41], [4.041, 9.419, 16.044], [7.835, 9.397, 15.993], [5.904, 12.229, 16.033], [4.1, 15.184, 15.98], [9.534, 12.344, 16.067], [7.607, 15.198, 16.076], [5.808, 18.104, 16.01], [3.929, 20.98, 16.055], [9.46, 18.051, 16.002], [7.598, 21.004, 16.006], [5.743, 23.896, 16.017], [5.892, 6.54, 16.087], [9.398, 23.857, 16.004], [9.653, 6.503, 16.008], [4.084, 7.396, 18.857], [7.753, 7.415, 18.822], [5.886, 10.307, 18.816], [4.001, 13.173, 18.856], [9.543, 10.292, 18.815], [7.69, 13.181, 18.828], [5.828, 16.085, 18.859], [3.913, 18.921, 18.736], [9.459, 16.076, 18.816], [7.61, 18.959, 18.793], [5.695, 21.824, 18.83], [3.868, 24.749, 18.753], [9.414, 21.877, 18.808], [7.489, 24.717, 18.776], [4.131, 5.256, 21.752], [7.795, 5.256, 21.752], [5.925, 8.146, 21.752], [4.054, 11.036, 21.752], [9.589, 8.146, 21.752], [7.718, 11.036, 21.752], [5.847, 13.926, 21.752], [3.976, 16.816, 21.752], [9.511, 13.926, 21.752], [7.64, 16.816, 21.752], [5.77, 19.706, 21.752], [3.899, 22.596, 21.752], [9.434, 19.706, 21.752], [7.563, 22.596, 21.752], [4.08, 9.109, 24.612], [7.744, 9.109, 24.612], [5.873, 12.0, 24.612], [4.002, 14.89, 24.612], [9.537, 12.0, 24.612], [7.666, 14.89, 24.612], [5.796, 17.78, 24.612], [3.925, 20.67, 24.612], [9.46, 17.78, 24.612], [7.589, 20.67, 24.612], [5.718, 23.56, 24.612], [5.95, 6.219, 24.612], [9.382, 23.56, 24.612], [9.615, 6.219, 24.612]]}, "run_times": ["search of a film's placings with PET-MAD (164 atoms): 130 s on 16 vCPUs (Intel Xeon).", "r²SCAN+rVV10 relaxation of a slab, 5 runs (56 to 164 atoms): 91 to 832 s each on 16 vCPUs (AMD EPYC, Intel Xeon).", "r²SCAN+rVV10 levels of a slab (164 atoms): 148 s on 16 vCPUs (AMD EPYC)."]}